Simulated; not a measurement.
{"material": "amorphous Ti₆₂N₂₆Zn₁₂", "nominal_atomic_percent": {"N": 26.0, "Ti": 62.0, "Zn": 12.0}, "how_its_cells_were_made": "The learned potential PET-MAD-S 1.6 cooled 6 melts of about 100 atoms (starting temperature 2800 to 3200 K) at 65 to 540 K/ps, with its pressure corrected to DFT's, to 45% of their starting temperature, and then to 300 K in a few ps. VASP, in r²SCAN at one k-point, without spin, then relaxed each glass's atoms and volume at 0 K. Springs keep nitrogen atoms from pairing while a cell is hot, so a real melt might lose that nitrogen as gas. So fast a quench leaves more disorder than a real glass has, and the composition may really crystallise or unmix.", "cells": 6, "density": {"method": "The volume that VASP's r²SCAN gave after the learned potential's quench.", "known_error": "Against 31 measured amorphous metals it was 3% high on average, and its root-mean-square error in a change was 9%.", "g_per_cm3": 5.07}, "resistivity": {"method": "Calculated by the Kubo–Greenwood formula, in r²SCAN without spin, by our plane-wave PAW DFT code, at 500 eV on a shifted 3×3×3 mesh. The formula's delta function is broadened to a half-width of 0.1 eV at 1/e of its height. The cells' conductivities are averaged over the axes and then over the cells. The structure is VASP's relaxed one, with no thermal motion, so the temperature enters only by the Fermi function. Spin–orbit coupling, localisation beyond the cell, and a real sample's impurities, voids and surfaces are left out.", "known_error": "It narrowly missed our bar on 93 measured amorphous metals with under 40% of Mn, Fe and Co. It was about 10% low on average, and the root-mean-square error of the logarithm was 26% (32% among films), against 53% for one constant. By a split made afterwards, the 71 that are based on transition metals give 21% against 28%, with 83% of clearly different pairs in the right order, where our bar is 85%. All ten that measure over 300 µΩ cm came out at 0.4 to 0.7 of that. Only one of the 93 held nitrogen, and none was a boride or phosphide of an early transition metal.", "numerical_tests": "In tests on other cells, a 4×4×4 mesh moved seven resistivities by −2 to +7%. In PBEsol, 200 atoms moved three glasses' by about 1%, and raised a better conductor's by 19%. Our own sum on VASP's matrix elements agreed within 3% in three cells, in r²SCAN and PBEsol.", "cautions": ["Some of these results are doubtful; see the notes after them."], "at_300_k_microohm_cm": 237.0, "its_standard_error_over_the_cells": 5.0, "by_cell_microohm_cm": {"1": 224.0, "2": 252.0, "3": 245.0, "4": 225.0, "5": 240.0, "6": 240.0}, "at_other_broadenings_microohm_cm": {"0.05 eV": 248.0, "0.2 eV": 228.0, "0.4 eV": 213.0}, "notes_on_the_results": {"cautions": ["In cells 1, 2 and 3, Bragg reflections are stronger than in most of our glasses, and such partial order can lower the resistivity.", "In cells 2, 3 and 5, the program found no broadening at which the conductivity is level at 300 K.", "The ten checked alloys that were calculated at over 200 µΩ cm came out at 0.5 to 1.4 of their measured values, and mostly too low."]}}, "thermal_conductivity": {"method": "The electrons' part is from the same Kubo–Greenwood sums, in r²SCAN without spin, by our plane-wave PAW DFT code. The vibrations' part is by the harmonic theory of Allen and Feldman, in r²SCAN without spin, by our plane-wave PAW DFT code. That relaxed the atoms of cells 1 and 2 again, and found the force constants by perturbation theory, at 500 eV and Γ with the levels smeared by 0.2 eV. They were interpolated to 4×4×4 wavevectors, and the theory's delta function was given a standard deviation of 0.82 to 0.84 meV. The structure is frozen at every temperature. Anharmonicity and the long free paths of sound waves are left out.", "known_error": "It failed our check on 17 totals from laboratories, with a root-mean-square error of the logarithm of 44%, against 42% for a guess from one resistivity for all. Without one paper's three Fe–Sn films, whose values are indirect, those are 27 and 39%. By a split made afterwards, the seven non-magnetic ones, all bulk glasses of Zr or Pd, give 9 and 15%, but are too few to judge by. The electrons' part has the resistivity's error. In five non-magnetic glasses the vibrations' part was 0.4 to 0.8 of what the measured total leaves after the Wiedemann–Franz law. Only room temperature was compared.", "cautions": ["Some of these results are doubtful; see the notes after them."], "total_at_300_k_w_per_m_k": 3.78, "electrons_part_at_300_k_w_per_m_k": 3.08, "their_lorenz_number_v2_per_k2": 2.44e-08, "vibrations_part_at_300_k_w_per_m_k": 0.69, "total_by_temperature_w_per_m_k": {"100 K": 1.49, "150 K": 2.12, "200 K": 2.7, "250 K": 3.24, "300 K": 3.78, "400 K": 4.84, "500 K": 5.91, "600 K": 7.0}, "notes_on_the_results": {"cautions": ["In cell 1, some interpolated modes away from Γ are imaginary, and are left out."]}}, "thermopower": {"method": "The same Kubo–Greenwood sums, in r²SCAN without spin, by our plane-wave PAW DFT code.", "known_error": "It isn't converged in the mesh or the broadening, and halving or doubling that flipped its sign in about a third of 270 alloys. In three papers' nine glasses, eight of them based on Ca or Ga, its sign was right, and its root-mean-square error was 4 µV/K, against 6 for guessing zero. It didn't follow their changes with composition.", "at_300_k_microvolt_per_k": -1.3, "its_standard_error_over_the_cells": 1.0, "at_other_broadenings_microvolt_per_k": {"0.05 eV": -1.4, "0.2 eV": 0.2}}, "density_of_states": {"method": "Our sums over the same levels, in r²SCAN without spin, by our plane-wave PAW DFT code, each broadened by exp(−x²/s²) with s = 0.15 eV, and counting both spins.", "known_error": "It wasn't checked against measurements. A measured Sommerfeld coefficient is larger than the bare one, by the electrons' coupling to vibrations and spins.", "at_the_fermi_level_per_ev_and_atom": 0.67, "bare_sommerfeld_coefficient_mj_per_k2_and_mole_of_atoms": 1.6, "by_depth_below_the_fermi_level_per_ev_and_atom": {"0.5 eV": 0.81, "1 eV": 0.85, "1.5 eV": 0.71, "2 eV": 0.39, "2.5 eV": 0.22, "3 eV": 0.1, "3.5 eV": 0.15, "4 eV": 0.32, "4.5 eV": 0.6, "5 eV": 0.79, "5.5 eV": 0.61, "6 eV": 0.54, "6.5 eV": 0.4, "7 eV": 0.94, "7.5 eV": 1.34, "8 eV": 0.26}}, "thermodynamics": {"method": "Our harmonic sums over the modes of cells 1 and 2, in r²SCAN without spin, by our plane-wave PAW DFT code, at constant volume and with no part for electrons or spins.", "known_error": "They weren't checked against measurements. They leave out anharmonicity, expansion, the glass transition and the configurational entropy.", "heat_capacity_j_per_g_k": {"100 K": 0.233, "150 K": 0.344, "200 K": 0.418, "250 K": 0.467, "300 K": 0.501, "400 K": 0.541, "500 K": 0.562, "600 K": 0.574}, "vibrational_entropy_at_300_k_j_per_k_and_mole_of_atoms": 22.7, "zero_point_energy_mev_per_atom": 55.2}, "notes_on_the_results": {"remarks": ["3 of the 6 melts showed Bragg peaks at first, and ended amorphous only when cooled again, faster."]}, "run_times": ["r²SCAN ground state and Kubo–Greenwood sums in our DFT code, 6 runs (100 atoms): 152 to 194 s each on 16 vCPUs (AMD EPYC).", "r²SCAN relaxation, perturbation theory and Allen–Feldman sums in our DFT code, 2 runs (100 atoms): 474 to 523 s each on 16 vCPUs (AMD EPYC)."]}